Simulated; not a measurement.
{"formula": "Ba4Ti3O10", "space_group": "Fmm2", "property": "point defect", "of": {"defect": "K on Ba's site", "site": ["Ba", "8c", 0, 0.2016, 0.0016]}, "method": {"name": "HSE06 supercell at one k-point, with the atoms held where r²SCAN left them after a search in PBEsol, and corrected for its size", "program": "VASP 6.6.1, with our DFT code for the band gap and the permittivities, and pydefect 0.10.1 for the correction", "known_error": "Only two deep acceptors' levels were checked, which were 0.06 and 0.13 eV deeper than measured; it binds localised holes less deeply than our study in r²SCAN, by up to 2 eV in the widest gaps."}, "notes": ["This K has no valence electron left to give once the defect's charge is −1, so at +1 the further holes are on the host's atoms. Only the nearest neighbours are listed, so longer bonds may be left out.", "In such a compound of Ti, HSE06's gap may be too wide as well as too narrow, and the levels' depths err with it.", "The remaining notes are on the crystal's structure and ground state.", "The gap in r²SCAN is typically 20 to 30% too narrow, by our tests."], "caution": "Some of these results are doubtful; see the notes after them.", "structure": {"cell": {"a": 5.701, "b": 29.168, "c": 5.722}, "sites": [["Ba", "8c", 0, 0.0677, 0], ["Ba", "8c", 0, 0.2016, 0.0016], ["Ti", "4a", 0, 0, 0.4855], ["Ti", "8c", 0, 0.1374, 0.4879], ["O", "8c", 0, 0.068, 0.5158], ["O", "8c", 0, 0.2036, 0.5152], ["O", "8d", 0.244, 0, 0.2691], ["O", "16e", 0.2446, 0.1369, 0.2669]], "relaxed_in": "r²SCAN", "starting_structure": "a calculated one from the Materials Project"}, "values": {"host_band_gap_eV": 3.84, "stable_charges": null, "transition_levels": [{"charges": "+1/0", "above_valence_band_eV": null, "below_conduction_band_eV": null}, {"charges": "0/-1", "above_valence_band_eV": null, "below_conduction_band_eV": null}]}, "ground_state": {"method": "r²SCAN", "program": "our DFT code", "energy_above_hull_meV_per_atom": 3, "magnetic_order": "none"}, "notes_on_the_results": {"notes": ["Charges from +1 to −1 were calculated, in a supercell of 85 atoms whose images lie 9.0 Å apart. There, at one mean-value k-point, away from Γ, VASP relaxed ten defect structures with PBEsol, and then, with r²SCAN, the best at each charge that the defect held. A relaxation stops, often at its first step in the second functional, once it is predicted to gain under 4 meV more in the first or 8 meV in the second, and that gain is counted. One that runs out of steps may have up to 50 meV left. The size correction (after Kumagai and Oba) uses a static permittivity of 29 to 44 by axis. Of two sites it is on the one that is lowest at a charge of −1, by 0.56 eV in PBEsol. Its other charges were started only there, and on another site its levels may differ.", "VASP then ran HSE06 on three of the defect's structures and on the perfect cell, with the atoms held. Those are the states that were stable in r²SCAN or might become so, and the hybrid hasn't tested any other charge. The valence-band top is the perfect cell's highest level, moved by r²SCAN's step from its k-point to the true top, and the gap of 3.8 eV is HSE06's by our DFT code.", "The study in r²SCAN has these doubts. A hole traps itself beside it by 0.50 eV, and in the perfect crystal by 0.42 eV, so the defect hardly binds it, and the energy and levels at a charge of 0 aren't counted. The hybrid ran only on its structures, so a level beside a charge of 0 isn't settled here either.", "As the Fermi level rises through the gap, the defect's charge seems to go from +1 to 0, then −1. (+1/0) isn't settled, and came out 0.41 eV above the valence-band top and 3.43 eV below the conduction-band bottom. (0/−1) isn't settled, and came out 0.45 eV above the valence-band top and 3.39 eV below the conduction-band bottom.", "Counting from the valence-band top, the study from r²SCAN's energies, in the same gap, has (+1/0) unsettled at 0.11 eV; (0/−1) at 0.50 eV. That study's energy at a charge of 0 isn't plain r²SCAN's, whose self-interaction tends to spread a carrier. The trapped hole's energy is taken from its orbital, as calculated in the same structure without that carrier. Not all of that study's levels are settled.", "At a charge of −1, it has 9 O at 2.76 to 2.98 Å and 1 Ti at 3.34 Å, where Ba had 9 O at 2.73 to 2.94 Å and 1 Ti at 3.35 Å. At a charge of 0, with one unpaired electron and 83% of the atoms' spin on two O, it has 9 O at 2.76 to 2.98 Å and 1 Ti at 3.31 Å, where Ba had 9 O at 2.73 to 2.94 Å and 1 Ti at 3.35 Å. At a charge of +1, it has 8 O at 2.57 to 2.89 Å, where Ba had 9 O at 2.73 to 2.94 Å (of which 1 O is now 3.32 Å away), and lies 0.3 Å off the site, and 2 O atoms have moved 0.6 to 0.7 Å off their sites, and two O have formed a bond of 1.53 Å.", "At a charge of +1, HSE06 leaves a force of 1.1 eV/Å, net of any in the perfect cell, on an atom, so that state might gain up to some tenths of an eV by relaxing. With self-interaction taken out, the study in r²SCAN traps a hole 0.50 eV from the valence-band top, at a charge of 0. Methods can differ by half an eV or more on such a carrier, even on one structure."]}, "run_times": {"this_property": ["Our DFT code, r²SCAN single point (17 atoms, 40 k-points): 17 s on 4 vCPUs (AMD EPYC).", "Our DFT code, HSE06 single point with band energies (17 atoms, 49 k-points, bands at 4 k-points): 2.2 min on 16 vCPUs (AMD EPYC).", "Our DFT code, r²SCAN single point with band energies (17 atoms, 81 k-points, bands at 4 k-points): 24 s on 4 vCPUs (AMD EPYC).", "Our DFT code, r²SCAN DFPT Γ-point phonons, permittivity and Born charges with their ground state (17 atoms, 60 k-points, further k-points of its own for the field's response): 45 s on 16 vCPUs (AMD EPYC).", "pydefect, finite-size charge corrections, 20 runs: 2 to 5 s each on 4 vCPUs (AMD EPYC), summing to 66 s.", "Its runs, timed or not, include those on the perfect crystal, and the semilocal search for the defect's structures."]}}